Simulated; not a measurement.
{"formula": "NbFeB", "space_group": "P-62m", "property": "surface energy and work function", "of": {"face": "(0 0 0 1)", "terminations": ["Fe3B2, with Nb3B at 1.59 Å beneath it as cut", "Nb3B, with Fe3B2 at 1.58 Å beneath it as cut"]}, "method": {"name": "r²SCAN on a slab", "program": "dft", "known_error": "In our r²SCAN tests on four faces of Fe and Ni, work functions were 0.25 to 1.0 eV too low, and Fe's mean surface energy matched measurement; other magnets' are untested."}, "notes": ["Those differ slightly, which adds to the error of any difference between the runs, and can by itself fail a check.", "The slab was started in the crystal's magnetic order, and no other was tried at the face.", "The surface stress is rough: in our test on one face of a metal, it went from 0.8 to 1.9 N/m with the mesh and the thickness.", "The moments are sizes, for each element's outermost atoms, however deep those lie. Each is within a sphere whose radius is about 0.4 of its atom's shortest bond, so a change in that bond at the face changes the value by that alone.", "The cut breaks 28.5 Nb–Fe (2.62 to 2.68 Å), 19.0 Nb–B (2.41 to 2.42 Å), 9.5 Fe–B (2.16 Å) and 9.5 Nb–Nb (3.17 Å) bonds per nm², for the two new faces together.", "The slab's two sides differ, so its energy and stress are their means, and any pair of numbers is in the order of the terminations.", "The slab is bare and stoichiometric. A learned potential (PET-OMat) chose its cut and starting positions, from which r²SCAN relaxed it, with its middle held. A reconstruction may have been missed, and no other thickness was tried.", "The remaining notes are on the crystal's structure and ground state.", "A real form can lie above another if it is made at high pressure or temperature. DFT can also misrank two forms, as r²SCAN puts rutile above anatase, and hcp Co above bcc.", "r²SCAN puts the magnetic metals Cr, Fe and Co too low in energy beside many of their compounds, so one that has been made can seem unstable, most of all where that element is among its competing phases.", "r²SCAN can give a metal moments that are too large, or that the real one lacks, and can choose the wrong order."], "caution": "The crystal's structure or ground state is in some doubt; see the notes after the results.", "structure": {"cell": {"a": 6.036, "c": 3.172}, "sites": [["Nb", "3f", 0.4094, 0, 0], ["Fe", "3g", 0.7569, 0, 0.5], ["B", "1a", 0, 0, 0], ["B", "2d", "1/3", "2/3", 0.5]], "relaxed_in": "r²SCAN", "starting_structure": "a calculated one from the Materials Project", "slab": {"atoms": 36, "thickness_A": 12.7, "surface_cell": {"a": 6.04, "b": 6.03, "gamma": 120.0}}}, "values": {"mean_surface_energy_J_per_m2": 3.33, "work_function_eV": [4.16, 4.0], "mean_tensile_surface_stress_averaged_over_directions_N_per_m": 2.1, "outer_atoms_move_out_from_slab_middle_A": [{"Fe": 0.03, "B": -0.15}, {"Nb": -0.05, "B": -0.15}], "moment_within_spheres_of_topmost_atoms_μB": [{"Fe": 2.63}, {"Fe": 1.7}], "their_moment_within_spheres_in_the_crystal_μB": [{"Fe": 1.63}, {"Fe": 1.63}]}, "ground_state": {"method": "r²SCAN", "program": "dft", "energy_above_hull_meV_per_atom": 62, "magnetic_order": "ferrimagnetic"}, "notes_on_the_results": {"notes": ["The remaining notes are on the crystal's structure and ground state.", "Another structure of this formula, one built by analogy in space group Cmcm, lies 9 meV per atom below the crystal.", "A non-collinear magnetic order, of which none was calculated, is likely to be lower.", "In its magnetic order, a distortion shifts atoms by up to 0.01 Å, which is averaged out in the structure that is given."]}, "run_times": {"this_property": ["The learned potential PET-OMat, first guess at the structure, which DFT may not use (9 atoms): 9 s on 4 vCPUs (AMD EPYC).", "The learned potential PET-OMat, screening and relaxations of candidate slabs, 3 runs (at most 96 atoms): from 22 s (1 face) to 2.6 min (10 faces) on 16 vCPUs, summing to 3.7 min.", "r²SCAN relaxation in a fixed cell, 4 runs (spin-polarised, cell with vacuum): from 69 s (18 atoms, 72 k-points, 5 steps) to 2.1 min (45 atoms, 36 k-points, 6 steps) on 16 vCPUs (AMD EPYC), summing to 6.3 min.", "r²SCAN single point (45 atoms, 64 k-points, spin-polarised, cell with vacuum): 8 s on one H100 GPU.", "r²SCAN single point, 2 runs (spin-polarised): 44 s (9 atoms, 1,701 k-points) and 2.0 min (36 atoms, 81 k-points, cell with vacuum) on 16 vCPUs (AMD EPYC).", "r²SCAN single point, 2 runs (9 atoms, spin-polarised): 13 min (2,106 k-points) and 18 min (1,920 k-points) on 4 vCPUs (Intel Xeon).", "r²SCAN single point, 2 runs (18 atoms, 162 k-points, spin-polarised, cell with vacuum): 2.7 min each on 16 vCPUs (AMD EPYC).", "Together these used 6.9 vCPU-hours and 8 s of an H100.", "These runs were for 4 cuts of its faces together."]}}